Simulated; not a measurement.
{"formula": "La8ZnBi5", "space_group": "I-4", "property": "a calculation that gave no result", "of": {"calculation": "the spins' linear response", "settings": {"transition": "Curie", "functional": "r2SCAN"}}, "method": {"name": "the spins' linear response, for the crystal as relaxed in r²SCAN+rVV10", "program": "dft"}, "caution": "The crystal's structure or ground state is in some doubt; see the notes after the results.", "structure": {"cell": {"a": 9.707, "c": 9.904}, "sites": [["La", "8g", 0.0719, 0.3074, 0.9484], ["La", "8g", 0.0728, 0.1782, 0.299], ["Zn", "2a", 0, 0, 0], ["Bi", "2c", 0, 0.5, 0.25], ["Bi", "8g", 0.1189, 0.2515, 0.6225]], "relaxed_in": "r²SCAN+rVV10", "starting_structure": "a calculated one from the Alexandria database"}, "ground_state": {"method": "r²SCAN+rVV10", "program": "dft", "energy_above_hull_meV_per_atom": 47, "magnetic_order": "ferromagnetic", "kind_of_order_is_decided_in_this_method": false}, "notes_on_the_results": {"notes": ["The calculation in r²SCAN gave no ordering temperature. On the response's finer mesh some of its spins lose over half of their moment, which makes it another magnetic state, so there are no values.", "The remaining notes are on the crystal's structure and ground state.", "The magnetic order is undecided, since the lowest states are too close to rank with confidence. DFT often gives a metal weak moments that the real one lacks, so this one's may not be real."]}, "run_times": {"this_calculation": ["r²SCAN single point (14 atoms, 32 k-points, spin-polarised, light settings): 60 s on 4 vCPUs (Intel Xeon).", "r²SCAN single point with exchange couplings (14 atoms, 6×6×6 k-mesh, spin-polarised): 2.0 h on 16 vCPUs (Intel Xeon).", "Together these used 32 vCPU-hours."]}}